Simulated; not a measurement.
{"material": "rutile TiO₂ with 2 In for Ti and 1 O vacancy in 16 formula units, in the lowest arrangement found, stress-free", "wanted": "its energy against competing phases", "series": ["rutile TiO₂ with 2 M for Ti and 1 O vacancy in 16 formula units, in the lowest arrangement found, stress-free: M changes", "rutile TiO₂ with n times 2 In for Ti and 1 O vacancy, in the lowest arrangement found, stress-free: the share changes", "rutile TiO₂ with 2 In for Ti in 16 formula units, made neutral, in the lowest arrangement found, stress-free: what makes it neutral changes"], "method": "Plane-wave PAW DFT in VASP 6.6.1 (a patched build, r10), at 0 K and without spin, in a neutral periodic cell, Ti₁₄In₂O₃₁. It has a cutoff of 600 eV, mostly the GW potentials, a correction for Pulay stress, and 8 k-points, moved a quarter of a step off Γ. The learned potential PET-MAD relaxed all 44 distinct arrangements of the added and missing atoms. It then searched for distortions from 218 shaken starts, and PBEsol relaxed its lowest 6 minima and went on from the lowest. The arrangements had two searches, of which the second and longer favoured symmetric ones, and replaced the first only if PBEsol put it 3 meV per formula unit lower. As the cell repeats, its added In atoms form endless rows of sites under 4.7 Å apart. Each functional relaxed the atoms and the lattice itself, and went on downhill wherever a vibration at Γ was unstable, alone or with a strain, whose stiffness was taken from the learned potential. So only distortions with this cell's period were tried. Each other phase has its own search and relaxations, in a cell and on a k-mesh of its own. The α-PbO₂-type and brookite cells had no test of their vibrations in DFT. HSE06's energies are for the r²SCAN+rVV10 structures, as PBEsol's on a fine k-mesh plus the hybrid's change from it on a coarse one.", "definitions": "A formula unit is that of the undoped host, TiO₂, with its share of any added or missing atoms. Energies have no zero-point or thermal part, and no surfaces. A cell's framework is the bonds of the cations on Ti's sites, up to 1.3 times each one's mean length. The cell counts as its phase while it keeps most of the ideal framework's bonds, gains few others, and keeps roughly its shape, so it may be tilted, distorted, or rebuilt around a dopant. Coordinations are Hoppe's effective ones.", "known_errors": ["Against measurements, where the first method is judged by marks that were set beforehand.", "The enthalpy from undoped rutile to anatase, brookite and α-PbO₂-type TiO₂, in r²SCAN+rVV10, PBEsol, the LDA and HSE06: 3 changes are off by 169%, 287%, 240% and 305% of their mean size (mark 50%); the sign is right in 0, 0, 0 and 0 of 3 (mark 100%). That misses.", "Every method here puts undoped anatase, brookite and α-PbO₂-type TiO₂ below rutile, though all three are measured to lie above it.", "In four cases, finer k-meshes moved these energies by up to 1.5 meV per formula unit (6% of that difference), and HSE06's by up to 4 meV (1% of that one).", "A doped cell is one arrangement, and not an average over them. So the arrangement, and the cell's shape, can decide the sign of a change, and of a trend with the share.", "The learned potential slightly favours polar forms. Of the first 135 cells that were searched again from another seed, two ended lower, by 1 and 4 meV per formula unit. "], "the anatase phase's energy over the rutile one's, in meV per formula unit": {"r²SCAN+rVV10": 26.3, "PBEsol": -30.3, "LDA": -6.0, "HSE06": -58.3, "methods_agree_on_the_sign": "no"}, "the α-PbO₂-type phase's energy over the rutile one's, in meV per formula unit": {"r²SCAN+rVV10": -3.5, "PBEsol": 0.9, "LDA": -7.2, "HSE06": 15.9, "methods_agree_on_the_sign": "no"}, "the brookite phase's energy over the rutile one's, in meV per formula unit": {"r²SCAN+rVV10": -6.7, "PBEsol": -30.1, "LDA": -22.9, "HSE06": -35.5, "methods_agree_on_the_sign": "yes"}, "changes": {"from": "rutile TiO₂, stress-free", "the anatase phase's energy over the rutile one's, in meV per formula unit": {"r²SCAN+rVV10": 30.6, "PBEsol": 32.5, "LDA": 28.6, "HSE06": 33.0, "methods_agree_on_the_sign": "yes"}, "the α-PbO₂-type phase's energy over the rutile one's, in meV per formula unit": {"r²SCAN+rVV10": 23.1, "PBEsol": 23.3, "LDA": 21.3, "HSE06": 22.1, "methods_agree_on_the_sign": "yes"}, "the brookite phase's energy over the rutile one's, in meV per formula unit": {"r²SCAN+rVV10": 9.0, "PBEsol": 11.2, "LDA": 8.5, "HSE06": 5.3, "methods_agree_on_the_sign": "yes"}}, "each_phase_in_r²SCAN+rVV10": {"rutile": {"space_group": "P1", "a_b_c_A": [4.621, 4.635, 3.011], "volume_per_formula_unit_A3": 32.23, "mean_bond_A_and_coordination": {"Ti": [1.935, 5.5], "In": [2.136, 6.0]}, "framework's_bonds": {"ideal": 93, "lost": 0, "new": 0}, "largest_shift_from_an_ideal_site_A": 0.42, "HSE06_gap_eV": 3.69}, "anatase": {"space_group": "Pm", "a_b_c_A": [3.781, 3.78, 9.844], "volume_per_formula_unit_A3": 35.18, "mean_bond_A_and_coordination": {"Ti": [1.939, 5.8], "In": [2.092, 5.2]}, "framework's_bonds": {"ideal": 93, "lost": 0, "new": 0}, "largest_shift_from_an_ideal_site_A": 0.62, "HSE06_gap_eV": 3.81}, "α-PbO₂-type": {"space_group": "P1", "a_b_c_A": [4.591, 5.544, 4.967], "volume_per_formula_unit_A3": 31.6, "mean_bond_A_and_coordination": {"Ti": [1.927, 5.3], "In": [2.149, 5.8]}, "framework's_bonds": {"ideal": 93, "lost": 0, "new": 0}, "largest_shift_from_an_ideal_site_A": 0.37, "HSE06_gap_eV": 4.17}, "brookite": {"space_group": "P1", "a_b_c_A": [9.296, 5.501, 5.191], "volume_per_formula_unit_A3": 33.18, "mean_bond_A_and_coordination": {"Ti": [1.935, 5.5], "In": [2.107, 5.4]}, "framework's_bonds": {"ideal": 93, "lost": 0, "new": 0}, "largest_shift_from_an_ideal_site_A": 0.47, "HSE06_gap_eV": 4.16}}, "run_times": ["a search with the learned potential PET-MAD, 4 runs (47 atoms): 198 to 335 s each on 16 vCPUs (Intel Xeon).", "a search with the learned potential PET-MAD, 4 runs (47 atoms): 335 to 473 s each on 32 vCPUs (AMD EPYC, Intel Xeon).", "PBEsol permittivity and Born charges by perturbation theory in Quantum ESPRESSO (47 atoms): 7,569 s on 32 vCPUs (AMD EPYC).", "PBEsol forces on displaced atoms in Quantum ESPRESSO, 3 runs (47 atoms): 1,330 to 1,843 s each on 32 vCPUs (AMD EPYC)."]}